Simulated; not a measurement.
{"formula": "C13H8N2OTe", "space_group": "C2", "property": "band gap", "method": {"name": "HSE06, without phonons or spin–orbit coupling, but for the values that name the coupling", "program": "dft", "known_error": ""}, "notes": ["HSE06's band edges were sought on its k-mesh, at points where the ground state's bands lie at or near their edges, and where its own levels pointed to a narrower gap. So a place that symmetry doesn't fix is usually taken from those bands, and is only rough.", "The change that spin–orbit coupling makes to the gap is from HSE06 made self-consistent with it.", "Coordinates of k are in the reciprocal axes of the conventional cell."], "structure": {"cell": {"a": 10.469, "b": 7.624, "c": 13.897, "beta": 95.77}, "sites": [["C", "4c", 0.0331, 0, 0.1706], ["C", "4c", 0.0349, 0.3736, 0.1763], ["C", "4c", 0.0645, 0.2862, 0.8828], ["C", "4c", 0.0671, 0.0938, 0.8845], ["C", "4c", 0.1198, 0.7643, 0.4061], ["C", "4c", 0.1189, 0.6074, 0.3551], ["C", "4c", 0.1279, 0.0897, 0.2235], ["C", "4c", 0.1285, 0.2774, 0.2288], ["C", "4c", 0.1502, 0.279, 0.5918], ["C", "4c", 0.1505, 0.1216, 0.6417], ["C", "4c", 0.2339, 0.5339, 0.3309], ["C", "4c", 0.2349, 0.8506, 0.4327], ["C", "4c", 0.2418, 0.3587, 0.2845], ["H", "4c", 0.0315, 0.8579, 0.1699], ["H", "4c", 0.036, 0.5157, 0.1762], ["H", "4c", 0.0293, 0.819, 0.4228], ["H", "4c", 0.028, 0.543, 0.3353], ["H", "4c", 0.0604, 0.3466, 0.5721], ["H", "4c", 0.0618, 0.064, 0.6605], ["H", "4c", 0.2064, 0.0206, 0.2637], ["H", "4c", 0.2353, 0.9743, 0.4713], ["O", "4c", 0.1565, 0.7772, 0.7068], ["N", "4c", 0.1554, 0.3699, 0.9371], ["N", "4c", 0.1619, 0.0195, 0.9392], ["Te", "4c", 0.2232, 0.7013, 0.9911]], "relaxed_in": "r²SCAN+rVV10", "starting_structure": "a measured one from the Crystallography Open Database"}, "values": {"band_gap_eV": 1.98, "gap_type": "indirect, but nearly direct", "valence_top_at": "near k = (0, 0.65, 0.35)", "conduction_bottom_at": "zone-boundary point k = (1, 0, 0)", "least_direct_gap_eV": 2.01, "least_direct_gap_at": "zone-boundary point k = (1, 0, 0)", "band_gap_with_spin_orbit_eV": 1.98, "gap_type_with_spin_orbit": "indirect", "least_direct_gap_with_spin_orbit_eV": 2.02}, "ground_state": {"method": "r²SCAN+rVV10", "program": "dft", "energy_above_hull_meV_per_atom": 287, "band_gap_eV": 1.46, "band_gap_with_spin_orbit_eV": 1.44, "magnetic_order": "none"}, "notes_on_the_results": {"notes": ["The remaining notes are on the crystal's structure and ground state.", "Its volume ends 5% smaller than in the measured structure from which it began. The calculation leaves out thermal and zero-point expansion."]}, "run_times": {"this_property": ["HSE06 single point with band energies (50 atoms, 30 k-points, bands at 5 k-points): 2.4 min on 32 vCPUs (Intel Xeon).", "HSE06 single point with band energies (50 atoms, 9 k-points, bands at 3 k-points): 37 s on 16 vCPUs (Intel Xeon).", "HSE06+SOC single point with band energies (50 atoms, 9 k-points, bands at 3 k-points): 4.8 min on 32 vCPUs (Intel Xeon).", "Together these used 4.0 vCPU-hours."]}}